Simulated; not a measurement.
{"subject": "A step of wet etching: the Si–F bond of SiH₃–F, attacked in water by water, helped by HF, with 3 further water molecules", "context": "The molecule can be a dissolved product of etching. The etchant is met in dilute HF. Clusters and etchants are crossed systematically, so this needn't be a workable etch, and one step's rate isn't a film's etch rate.", "cluster_smiles": "[SiH3:1][F:2]", "etchant_smiles": "[OH2:3].F", "numbered_atoms": "1 is the centre, 2 leaves it, and 3 or an atom like it attacks. Protons on N, O, S and halogens are free to move, so the names are of the starting forms.", "total_charge": 0, "method": {"search": "A learned potential (OrbMol-v2), with a correction for the solvent that we fitted to DFT, searched at random for the complexes, intermediates and saddles, with protons passing directly or by way of the other molecules. It kept only paths on which the named etchant breaks the named bond, though a water may bind the centre too, and which leave the cluster's other bonds whole. So an attack by another of the molecules, on another bond or on a capping group may be faster. Most of that search ran on a quicker network that we taught to copy the potential, which then refined the lowest. All structures are closed shells, so no path by way of radicals, or of the solid's own electrons and holes, was searched.", "structures_and_vibrations": "B3LYP-D4 in PySCF, in a C-PCM continuum of water with SMD's radii (but at least 2 Å for metals), then converged the lowest candidates, followed each saddle downhill to both its ends by relaxations in short steps, and gave the vibrations, by differences of its forces. Its basis is def2-SVP on H to F, and def2-TZVP on heavier atoms without the main groups' f functions, with diffuse functions on N, chalcogens and halogens. Every structure, vibration and energy here is from DFT or beyond. ", "energies": "Final energies are single points by PySCF, in the def2-TZVPD basis with density fitting, in SMD's continuum of water at 25 °C, with SMD18's radii for Br and I and at least 2 Å for each metal. Elements past Kr have def2's scalar-relativistic core potentials, and there is no other relativity, no spin–orbit coupling and no counterpoise correction. The second continuum is C-PCM, with 1.2 times the van der Waals radii (1.32 Å for H, and at least 2.4 Å for metals) and no surface tensions. The values in a vacuum are on the same structures. There most ions with two or more negative charges don't bind their last electrons, which only the basis holds in. CCSD(T) is a composite estimate of its basis limit in a vacuum, with ωB97M-V's solvation energy added: Hartree–Fock in quadruple zeta, MP2's correlation extrapolated from triple and quadruple zeta (both by PySCF), and Psi4's DLPNO-CCSD(T) less its local MP2 in triple zeta, with its normal cut-offs, but for a tight one on pairs and looser ones on triples. The bases are jun-cc-pV(n+d)Z for H, B to F and Al to Cl, cc-pwCVnZ for the d block, and aug-cc-pwCVnZ less its highest diffuse shell for the heavier p block, with core potentials from Cu on. The d block's outer cores and the heavier p block's d shells are correlated, and other cores are frozen. On 14 small reactions of ours, the local approximation was 0.014 eV (0.6% of their mean size) from canonical CCSD(T) on average, and at most 0.04 eV (3%), and bound every complex a little too weakly.", "charges_and_bond_orders": "Charges, Wiberg's bond orders (both in intrinsic atomic orbitals) and frontier levels are ωB97M-V's in SMD. Atoms are numbered by their lines in that point's own structure, and angles are in degrees.", "free_energies": "A free energy adds to each method's energy the zero-point and thermal terms of a rigid rotor and harmonic oscillator, with Grimme's free-rotor entropy for soft modes, at 1 mol/L. Each state is the lowest arrangement that was found for it, with no symmetry number or entropy of conformers, so values are for one bond. Changes of conformer and of hydrogen bonds, the moves of protons away from an intermediate's centre or within the reactants' and products' complexes, and a metal's uptake of water are all taken to be fast.", "barriers_and_rates": "The barrier is the largest rise in free energy along the path, from the separate reactants, their complex, or any intermediate that is reached before that rise's top. B3LYP-D4, with estimated thermal terms, judges which minima off the path are so reached. But where such a minimum seemed deep enough to raise the barrier, and its way in lay within about 30 kJ/mol of that top, ωB97M-V at 25 °C settles it for all methods. Every method's barrier is along the path that is lowest by ωB97M-V, which needn't be its own lowest. Rates are Eyring's, with no tunnelling or recrossing. The continuum is that of pure water at 25 °C at every temperature, which is a rough stand-in for a hot or concentrated bath, and its own entropy is counted in the energy. Bringing molecules together costs a gas's entropy here, so a barrier from the separate reactants probably grows too fast with temperature, by roughly 15 kJ/mol in 100 K, and these rates give no reliable activation energy."}, "known_errors": "These calculations missed their check against measurements, in every method. On 31 measured rates of molecules in water, ωB97M-V's barriers are 13 kJ/mol (17%) off on average, which is over a hundredfold in rate. It orders 49 of 53 clearly different pairs of molecules' rates rightly, but its differences are about as far off as the measured ones are large. Against 19 etch rates of Si, Ge and their compounds, each taken as one site's barrier, it's 27 kJ/mol (30%) off, and orders only 16 of 21 clear pairs rightly, so it doesn't predict selectivities. Its 22 activation energies are 30 kJ/mol (51%) too low on average. No molecule tested an oxidation, fluoride's attack on Si, or any bond of Si or Ge but Si–O, and nothing tested HfO₂, ZrO₂, a low-k film or any III–V compound but AlN. Water's own path also runs in such a bath, so a barrier above water's doesn't mean that this etchant slows the step. In our own tests, three new searches in place of the one, with an earlier and less thorough way of following them up, moved 102 barriers by 4 kJ/mol (6%) on average, 13 of them by over 10, and by at most 26. Converging and vibrating the structures again in a triple-zeta basis on every atom moved 21 smaller cases' barriers by 1.2 kJ/mol (1.4%) on average, and by at most 4. The forces leave out the grid's response. Adding it, on a finer grid, moved 34 structures' free energies by 0.3 kJ/mol on average (0.4% of a typical barrier), and by at most 3.", "separate_reactants": {"about": "The zero of every level is the cluster alone at 1 mol/L, and the etchant together with its waters at 1 mol/L, each in the continuum.", "cluster": {"centre": "Si2", "centre's_charge": 1.12, "centre's_neighbours": [{"atoms": "Si2–F1", "group": "F, which leaves", "length_ang": 1.632, "bond_order": 0.61, "charge": -0.6, "hydrogen_bonds_accepted": 0}, {"atoms": "Si2–H3", "group": "H", "length_ang": 1.477, "bond_order": 0.92, "charge": -0.17, "angle_from_the_leaving_atom": 107}, {"atoms": "Si2–H4", "group": "H", "length_ang": 1.477, "bond_order": 0.92, "charge": -0.17, "angle_from_the_leaving_atom": 107}, {"atoms": "Si2–H5", "group": "H", "length_ang": 1.477, "bond_order": 0.92, "charge": -0.17, "angle_from_the_leaving_atom": 107}], "highest_filled_eV": -11.943, "lowest_empty_eV": 1.063}, "etchant_with_its_waters": {"molecules": "HF + 4 H₂O", "highest_filled_eV": -11.544, "imaginary_modes_counted_as_real_per_cm": ["13i"]}}, "mechanism": "associative: the centre takes a new group, and the bond breaks afterwards", "lowest_path_found": [{"point": "the reactants' complex", "molecules": "SiH₃F + HF + 4 H₂O", "free_energy_at_25_C_kJ_per_mol": {"ωB97M-V": 25.8, "PBE0-D3(BJ)": 26.6, "r²SCAN-D4": 25.9, "LC-ωPBE-D3(BJ)": 27.0, "CCSD(T)": 30.5, "ωB97M-V in C-PCM": 27.0}, "energy_without_thermal_terms_by_ωB97M-V_kJ_per_mol": -23.7, "centre": "Si1", "centre's_charge": 1.07, "centre's_neighbours": [{"atoms": "Si1–F2", "group": "F, which leaves", "length_ang": 1.661, "bond_order": 0.55, "charge": -0.63, "hydrogen_bonds_accepted": 0}, {"atoms": "Si1–H8", "group": "H", "length_ang": 1.473, "bond_order": 0.92, "charge": -0.18, "angle_from_the_leaving_atom": 102}, {"atoms": "Si1–H9", "group": "H", "length_ang": 1.474, "bond_order": 0.92, "charge": -0.18, "angle_from_the_leaving_atom": 102}, {"atoms": "Si1–H10", "group": "H", "length_ang": 1.474, "bond_order": 0.92, "charge": -0.18, "angle_from_the_leaving_atom": 102}]}, {"point": "held point 1", "what": "No lower saddle was found for this part, in which Si1–O6 forms. In its place this is the structure relaxed with Si1–O6 held apart, from which DFT falls to the bonded side when it's let go.", "force_left_on_that_bond_eV_per_ang": 0.08, "free_energy_at_25_C_kJ_per_mol": {"ωB97M-V": 27.8, "PBE0-D3(BJ)": 27.3, "r²SCAN-D4": 27.1, "LC-ωPBE-D3(BJ)": 27.6, "CCSD(T)": 29.4, "ωB97M-V in C-PCM": 29.9}, "energy_without_thermal_terms_by_ωB97M-V_kJ_per_mol": -13.7, "centre": "Si1", "centre's_charge": 1.1, "centre's_neighbours": [{"atoms": "Si1–F2", "group": "F, which leaves", "length_ang": 1.635, "bond_order": 0.6, "charge": -0.6, "hydrogen_bonds_accepted": 0}, {"atoms": "Si1–O6", "group": "OH₂", "length_ang": 3.367, "bond_order": 0, "charge": -0.78, "hydrogen_bonds_accepted": 1, "angle_from_the_leaving_atom": 178}, {"atoms": "Si1–H8", "group": "H", "length_ang": 1.477, "bond_order": 0.92, "charge": -0.17, "angle_from_the_leaving_atom": 106}, {"atoms": "Si1–H9", "group": "H", "length_ang": 1.475, "bond_order": 0.92, "charge": -0.17, "angle_from_the_leaving_atom": 106}, {"atoms": "Si1–H10", "group": "H", "length_ang": 1.475, "bond_order": 0.92, "charge": -0.17, "angle_from_the_leaving_atom": 107}]}, {"point": "intermediate 1", "what": "an adduct", "molecules": "SiH₅OF + HF + 3 H₂O", "free_energy_at_25_C_kJ_per_mol": {"ωB97M-V": 22.6, "PBE0-D3(BJ)": 23.0, "r²SCAN-D4": 22.6, "LC-ωPBE-D3(BJ)": 23.5, "CCSD(T)": 27.8, "ωB97M-V in C-PCM": 24.2}, "energy_without_thermal_terms_by_ωB97M-V_kJ_per_mol": -25.2, "centre": "Si1", "centre's_charge": 1.07, "centre's_neighbours": [{"atoms": "Si1–F2", "group": "F, which leaves", "length_ang": 1.667, "bond_order": 0.54, "charge": -0.63, "hydrogen_bonds_accepted": 0}, {"atoms": "Si1–O6", "group": "OH₂", "length_ang": 2.413, "bond_order": 0.18, "charge": -0.72, "hydrogen_bonds_accepted": 1, "angle_from_the_leaving_atom": 178}, {"atoms": "Si1–H8", "group": "H", "length_ang": 1.475, "bond_order": 0.92, "charge": -0.18, "angle_from_the_leaving_atom": 101}, {"atoms": "Si1–H9", "group": "H", "length_ang": 1.474, "bond_order": 0.92, "charge": -0.18, "angle_from_the_leaving_atom": 101}, {"atoms": "Si1–H10", "group": "H", "length_ang": 1.473, "bond_order": 0.92, "charge": -0.18, "angle_from_the_leaving_atom": 101}]}, {"point": "saddle 1", "what": "Between the two ends of its descents, Si1–F2 breaks, H12 moves from F4 to O3, H13 moves from O3 to O6, H15 moves from O5 to F4, H16 moves from O6 to O7 and H19 moves from O7 to F2.", "unstable_mode_per_cm": "212i", "that_mode_mostly_changes": ["F2–H19", "O7–H19", "Si1–F2"], "free_energy_at_25_C_kJ_per_mol": {"ωB97M-V": 63.6, "PBE0-D3(BJ)": 59.4, "r²SCAN-D4": 56.5, "LC-ωPBE-D3(BJ)": 59.8, "CCSD(T)": 75.3, "ωB97M-V in C-PCM": 67.7}, "energy_without_thermal_terms_by_ωB97M-V_kJ_per_mol": 17.7, "centre": "Si1", "centre's_charge": 1.02, "centre's_neighbours": [{"atoms": "Si1–F2", "group": "F, which leaves", "length_ang": 2.181, "bond_order": 0.21, "charge": -0.6, "hydrogen_bonds_accepted": 1}, {"atoms": "Si1–O5", "group": "OH", "length_ang": 1.756, "bond_order": 0.57, "charge": -0.84, "hydrogen_bonds_accepted": 1, "angle_from_the_leaving_atom": 176}, {"atoms": "Si1–H8", "group": "H", "length_ang": 1.472, "bond_order": 0.92, "charge": -0.18, "angle_from_the_leaving_atom": 81}, {"atoms": "Si1–H9", "group": "H", "length_ang": 1.476, "bond_order": 0.91, "charge": -0.19, "angle_from_the_leaving_atom": 81}, {"atoms": "Si1–H10", "group": "H", "length_ang": 1.475, "bond_order": 0.92, "charge": -0.18, "angle_from_the_leaving_atom": 81}], "other_changing_bonds": [{"atoms": "F2–H19", "length_ang": 1.186, "bond_order": 0.37}, {"atoms": "F4–H15", "length_ang": 1.028, "bond_order": 0.53}, {"atoms": "O5–H15", "length_ang": 1.375, "bond_order": 0.28}, {"atoms": "O6–H16", "length_ang": 1.54, "bond_order": 0.18}, {"atoms": "O7–H16", "length_ang": 1.027, "bond_order": 0.65}, {"atoms": "O7–H19", "length_ang": 1.164, "bond_order": 0.46}]}, {"point": "the products' complex", "molecules": "SiH₄O + 2 HF + 3 H₂O", "free_energy_at_25_C_kJ_per_mol": {"ωB97M-V": 42.8, "PBE0-D3(BJ)": 36.2, "r²SCAN-D4": 33.9, "LC-ωPBE-D3(BJ)": 41.1, "CCSD(T)": 48.2, "ωB97M-V in C-PCM": 47.9}, "energy_without_thermal_terms_by_ωB97M-V_kJ_per_mol": -5.8, "centre": "Si1", "centre's_charge": 1.03, "centre's_neighbours": [{"atoms": "Si1–F2", "group": "FH, which leaves", "length_ang": 3.71, "bond_order": 0, "charge": -0.57, "hydrogen_bonds_accepted": 1}, {"atoms": "Si1–O7", "group": "OH", "length_ang": 1.664, "bond_order": 0.74, "charge": -0.9, "hydrogen_bonds_accepted": 1}, {"atoms": "Si1–H8", "group": "H", "length_ang": 1.479, "bond_order": 0.93, "charge": -0.17}, {"atoms": "Si1–H9", "group": "H", "length_ang": 1.486, "bond_order": 0.9, "charge": -0.19}, {"atoms": "Si1–H10", "group": "H", "length_ang": 1.484, "bond_order": 0.92, "charge": -0.18}]}], "barrier": {"at_25_C_kJ_per_mol": {"ωB97M-V": 63.6, "PBE0-D3(BJ)": 59.4, "r²SCAN-D4": 56.5, "LC-ωPBE-D3(BJ)": 59.8, "CCSD(T)": 75.3, "ωB97M-V in C-PCM": 67.7}, "range_over_the_methods_kJ_per_mol": 18.8, "that_range_as_percent_of_ωB97M-V's_barrier": 30, "by_ωB97M-V_it_runs": "from the separate reactants to saddle 1", "its_parts_by_ωB97M-V_kJ_per_mol": {"energy_in_a_vacuum": 33.4, "the_continuum": -15.7, "zero_point_energy": -0.2, "thermal_enthalpy": -1.3, "minus_T_times_entropy": 47.4}, "the_same_rise_by_the_structures'_B3LYP-D4_kJ_per_mol": 61.6}, "rates": [{"celsius": 25, "barrier_by_ωB97M-V_kJ_per_mol": 63.6, "log10_of_the_rate_per_second_with_1_mol_per_L_of_etchant": {"ωB97M-V": 1.7, "PBE0-D3(BJ)": 2.4, "r²SCAN-D4": 2.9, "LC-ωPBE-D3(BJ)": 2.3, "CCSD(T)": -0.4, "ωB97M-V in C-PCM": 0.9}, "log10_of_the_dilute_rate_constant_from_the_separate_reactants_by_ωB97M-V_L_per_mol_s": 1.7}, {"celsius": 80, "barrier_by_ωB97M-V_kJ_per_mol": 72.8, "log10_of_the_rate_per_second_with_1_mol_per_L_of_etchant": {"ωB97M-V": 2.1, "PBE0-D3(BJ)": 2.7, "r²SCAN-D4": 3.1, "LC-ωPBE-D3(BJ)": 2.7, "CCSD(T)": 0.4, "ωB97M-V in C-PCM": 1.5}}], "another_path": {"mechanism": "associative: the centre takes a new group, and the bond breaks afterwards", "points": ["the reactants' complex", {"point": "saddle 2", "what": "Between the two ends of its descents, Si1–O5 forms, H11 moves from O5 to O3 and H19 moves from O3 to O7.", "unstable_mode_per_cm": "527i", "that_mode_mostly_changes": ["O3–H19", "O7–H19"], "free_energy_at_25_C_kJ_per_mol": {"ωB97M-V": 62.6, "PBE0-D3(BJ)": 57.1, "r²SCAN-D4": 52.0, "LC-ωPBE-D3(BJ)": 57.3, "CCSD(T)": 76.1, "ωB97M-V in C-PCM": 70.1}, "energy_without_thermal_terms_by_ωB97M-V_kJ_per_mol": 12.3, "note": "By ωB97M-V, with the thermal terms, it lies under a neighbouring minimum, and so is no barrier from that side.", "centre": "Si1", "centre's_charge": 1.03, "centre's_neighbours": [{"atoms": "Si1–F2", "group": "F, which leaves", "length_ang": 1.784, "bond_order": 0.41, "charge": -0.66, "hydrogen_bonds_accepted": 1}, {"atoms": "Si1–O5", "group": "OH", "length_ang": 1.903, "bond_order": 0.43, "charge": -0.8, "hydrogen_bonds_accepted": 2, "angle_from_the_leaving_atom": 174}, {"atoms": "Si1–H8", "group": "H", "length_ang": 1.483, "bond_order": 0.9, "charge": -0.21, "angle_from_the_leaving_atom": 90}, {"atoms": "Si1–H9", "group": "H", "length_ang": 1.484, "bond_order": 0.9, "charge": -0.21, "angle_from_the_leaving_atom": 90}, {"atoms": "Si1–H10", "group": "H", "length_ang": 1.482, "bond_order": 0.91, "charge": -0.19, "angle_from_the_leaving_atom": 93}], "other_changing_bonds": [{"atoms": "O3–H19", "length_ang": 1.231, "bond_order": 0.4}, {"atoms": "O5–H11", "length_ang": 1.6, "bond_order": 0.16}, {"atoms": "O7–H19", "length_ang": 1.189, "bond_order": 0.44}]}, {"point": "intermediate 2", "what": "an adduct", "molecules": "SiH₄OF⁻ + HF + H₃O⁺ + 2 H₂O", "free_energy_at_25_C_kJ_per_mol": {"ωB97M-V": 65.3, "PBE0-D3(BJ)": 61.2, "r²SCAN-D4": 56.9, "LC-ωPBE-D3(BJ)": 60.9, "CCSD(T)": 78.6, "ωB97M-V in C-PCM": 74.2}, "energy_without_thermal_terms_by_ωB97M-V_kJ_per_mol": 10.0, "centre": "Si1", "centre's_charge": 1.03, "centre's_neighbours": [{"atoms": "Si1–F2", "group": "F, which leaves", "length_ang": 1.8, "bond_order": 0.4, "charge": -0.65, "hydrogen_bonds_accepted": 1}, {"atoms": "Si1–O5", "group": "OH", "length_ang": 1.881, "bond_order": 0.45, "charge": -0.81, "hydrogen_bonds_accepted": 2, "angle_from_the_leaving_atom": 174}, {"atoms": "Si1–H8", "group": "H", "length_ang": 1.483, "bond_order": 0.9, "charge": -0.21, "angle_from_the_leaving_atom": 89}, {"atoms": "Si1–H9", "group": "H", "length_ang": 1.485, "bond_order": 0.9, "charge": -0.21, "angle_from_the_leaving_atom": 89}, {"atoms": "Si1–H10", "group": "H", "length_ang": 1.483, "bond_order": 0.91, "charge": -0.2, "angle_from_the_leaving_atom": 92}]}, {"point": "saddle 3", "what": "Between the two ends of its descents, Si1–F2 breaks and H11 moves from O3 to F2.", "unstable_mode_per_cm": "211i", "that_mode_mostly_changes": ["F2–H11", "O3–H11", "Si1–F2"], "free_energy_at_25_C_kJ_per_mol": {"ωB97M-V": 67.6, "PBE0-D3(BJ)": 65.3, "r²SCAN-D4": 63.2, "LC-ωPBE-D3(BJ)": 64.4, "CCSD(T)": 78.2, "ωB97M-V in C-PCM": 71.2}, "energy_without_thermal_terms_by_ωB97M-V_kJ_per_mol": 21.6, "centre": "Si1", "centre's_charge": 1.0, "centre's_neighbours": [{"atoms": "Si1–F2", "group": "F, which leaves", "length_ang": 2.175, "bond_order": 0.21, "charge": -0.6, "hydrogen_bonds_accepted": 1}, {"atoms": "Si1–O6", "group": "OH", "length_ang": 1.758, "bond_order": 0.57, "charge": -0.83, "hydrogen_bonds_accepted": 2, "angle_from_the_leaving_atom": 174}, {"atoms": "Si1–H8", "group": "H", "length_ang": 1.475, "bond_order": 0.92, "charge": -0.18, "angle_from_the_leaving_atom": 81}, {"atoms": "Si1–H9", "group": "H", "length_ang": 1.476, "bond_order": 0.92, "charge": -0.17, "angle_from_the_leaving_atom": 83}, {"atoms": "Si1–H10", "group": "H", "length_ang": 1.472, "bond_order": 0.92, "charge": -0.18, "angle_from_the_leaving_atom": 80}], "other_changing_bonds": [{"atoms": "F2–H11", "length_ang": 1.19, "bond_order": 0.36}, {"atoms": "O3–H11", "length_ang": 1.163, "bond_order": 0.46}], "other_imaginary_modes_counted_as_real_per_cm": ["18i"]}, "the products' complex"], "barrier_at_25_C_kJ_per_mol": {"ωB97M-V": 67.6, "PBE0-D3(BJ)": 65.3, "r²SCAN-D4": 63.2, "LC-ωPBE-D3(BJ)": 64.4, "CCSD(T)": 78.6, "ωB97M-V in C-PCM": 74.2}}, "other_minima": [{"point": "intermediate 3", "what": "an adduct", "molecules": "SiH₃F₂⁻ + H₃O⁺ + 3 H₂O", "free_energy_at_25_C_kJ_per_mol": {"ωB97M-V": 23.7, "PBE0-D3(BJ)": 22.8, "r²SCAN-D4": 17.8, "LC-ωPBE-D3(BJ)": 22.5, "CCSD(T)": 36.9, "ωB97M-V in C-PCM": 37.5}, "energy_without_thermal_terms_by_ωB97M-V_kJ_per_mol": -32.6, "centre": "Si1", "centre's_charge": 1.09, "centre's_neighbours": [{"atoms": "Si1–F2", "group": "F, which leaves", "length_ang": 1.794, "bond_order": 0.41, "charge": -0.65, "hydrogen_bonds_accepted": 1}, {"atoms": "Si1–F4", "group": "F", "length_ang": 1.808, "bond_order": 0.4, "charge": -0.65, "hydrogen_bonds_accepted": 1, "angle_from_the_leaving_atom": 180}, {"atoms": "Si1–H8", "group": "H", "length_ang": 1.485, "bond_order": 0.9, "charge": -0.22, "angle_from_the_leaving_atom": 90}, {"atoms": "Si1–H9", "group": "H", "length_ang": 1.483, "bond_order": 0.91, "charge": -0.2, "angle_from_the_leaving_atom": 90}, {"atoms": "Si1–H10", "group": "H", "length_ang": 1.484, "bond_order": 0.9, "charge": -0.22, "angle_from_the_leaving_atom": 90}]}], "net_reaction": {"about": "That bond's reaction with the neutral reagent, between separate molecules in the continuum with no explicit water, each at 1 mol/L but for water, which is pure. Against eight measured equilibria, ωB97M-V's net reactions are 28 kJ/mol (109%) too favourable for the four in which HF replaces a borate's OH, and 6 (47%) off on average for the rest. Against the NBS tables (Wagman et al., J. Phys. Chem. Ref. Data 11, Suppl. 2, 1982), ωB97M-V in SMD hydrates a lone HF 14 kJ/mol (43%) too weakly, and a water 4 kJ/mol (16%) too strongly, which by itself makes the side with HF too high.", "smiles": "F[SiH3] + O >> F + O[SiH3]", "free_energy_at_25_C_kJ_per_mol": {"ωB97M-V": 32.3, "PBE0-D3(BJ)": 30.3, "r²SCAN-D4": 33.2, "LC-ωPBE-D3(BJ)": 31.3, "CCSD(T)": 32.7, "ωB97M-V in C-PCM": 29.6}, "energy_without_thermal_terms_by_ωB97M-V_kJ_per_mol": 41.3}, "other_saddles_or_held_points": {"about": "These are the structures' own B3LYP-D4 energies, with no thermal terms, above the reactants' complex. None is on the paths above.", "list": [{"between": ["the reactants' complex", "intermediate 3"], "is_a_saddle": true, "energy_kJ_per_mol": 4.7, "changing_bonds_ang": ["Si–F 2.47", "F–H 1.15", "O–H 1.02", "O–H 1.19", "O–H 1.56"]}]}, "starts_in_the_search": 9543, "series": ["Si–F, with H or SiH₃ on the centre, in which what changes is the number of SiH₃ groups on the centre", "SiH₃–F with each etchant"], "structures_ang": {"the separate cluster": ["F 0.421 0.826 1.262", "Si -0.018 -0.035 -0.053", "H 1.134 -0.027 -0.979", "H -0.341 -1.401 0.409", "H -1.196 0.637 -0.639"], "the reactants' complex": ["Si 0.238 1.969 -1.498", "F 0.490 2.267 -3.113", "O -1.741 -1.996 -0.204", "F -2.279 -0.067 1.107", "O -0.077 1.471 0.905", "O 1.982 -0.332 1.203", "O 0.881 -2.345 -0.265", "H 0.117 0.501 -1.468", "H -1.006 2.715 -1.236", "H 1.456 2.529 -0.887", "H -2.051 -0.916 0.551", "H -2.120 -2.802 0.181", "H -0.917 0.978 1.050", "H -0.127 2.254 1.475", "H -0.746 -2.139 -0.232", "H 2.090 -0.576 2.135", "H 1.270 0.352 1.197", "H 1.227 -2.240 -1.165", "H 1.314 -1.625 0.265"], "held point 1": ["Si -0.811 0.758 -2.194", "F -2.170 0.890 -3.094", "O 1.054 -2.067 -0.048", "F -1.481 0.163 2.294", "O -1.402 -1.801 0.910", "O 1.931 0.487 -0.259", "O 0.633 1.820 1.744", "H 0.139 1.759 -2.719", "H -0.323 -0.623 -2.372", "H -1.199 1.037 -0.798", "H 1.440 -1.153 -0.108", "H 1.613 -2.540 0.587", "H 2.884 0.633 -0.159", "H -2.001 -1.724 0.150", "H -0.479 -1.912 0.528", "H 1.505 1.006 0.469", "H 0.275 2.665 1.433", "H -1.455 -0.670 1.685", "H -0.154 1.271 1.949"], "intermediate 1": ["Si -0.367 0.781 -2.210", "F -1.587 0.965 -3.331", "O 0.926 -2.171 0.093", "F -1.345 0.162 2.564", "O -1.464 -1.813 1.203", "O 1.363 0.449 -0.560", "O 0.643 1.799 1.642", "H 0.158 2.156 -2.125", "H 0.501 -0.202 -2.882", "H -1.121 0.300 -1.039", "H 1.198 -1.247 -0.130", "H 1.584 -2.485 0.733", "H 2.248 0.722 -0.849", "H -2.076 -1.672 0.463", "H -0.567 -1.978 0.784", "H 1.156 0.992 0.251", "H 0.251 2.659 1.424", "H -1.403 -0.681 1.970", "H -0.098 1.263 2.000"], "saddle 1": ["Si -0.535 -1.778 0.091", "F 0.621 -1.885 -1.757", "O 0.362 2.101 1.439", "F -1.303 0.413 2.849", "O -1.372 -1.655 1.628", "O -0.012 1.947 -1.240", "O 1.467 0.208 -2.410", "H 0.660 -1.035 0.525", "H -1.487 -1.090 -0.803", "H -0.451 -3.244 -0.047", "H 1.262 1.834 1.680", "H -0.222 1.503 1.954", "H 0.131 2.001 -0.257", "H -2.236 -2.091 1.705", "H -1.357 -0.479 2.343", "H 0.915 0.933 -1.936", "H 0.107 2.851 -1.571", "H 2.385 0.301 -2.103", "H 1.065 -0.836 -2.090"], "the products' complex": ["Si -1.092 2.349 -0.938", "F -2.232 -1.014 0.138", "O 1.306 0.194 1.653", "F 1.167 -2.759 -0.865", "O -0.362 -1.959 1.284", "O 1.531 -0.392 -1.043", "O -0.946 0.756 -1.397", "H -0.236 3.120 -1.866", "H -0.623 2.536 0.459", "H -2.502 2.798 -1.040", "H 0.864 1.046 1.806", "H 2.023 0.155 2.306", "H 0.150 -2.439 0.596", "H 0.220 -1.197 1.531", "H -1.423 -1.439 0.656", "H 1.625 -0.119 -0.099", "H 0.667 0.012 -1.308", "H 1.340 -1.742 -0.983", "H -1.475 0.094 -0.890"], "saddle 2": ["Si 0.756 -0.362 1.341", "F 1.856 -1.700 0.915", "O -1.469 1.348 -0.801", "F -2.430 0.540 2.998", "O -0.512 1.031 1.612", "O 1.199 -1.927 -1.727", "O -0.116 0.220 -2.460", "H -0.391 -1.149 0.829", "H 1.540 0.559 0.481", "H 1.099 -0.434 2.781", "H -1.123 1.265 0.152", "H -2.364 0.969 -0.807", "H -1.616 0.752 2.421", "H -0.124 1.868 1.917", "H 1.544 -1.937 -0.805", "H 0.539 0.856 -2.796", "H 1.976 -2.056 -2.294", "H 0.402 -0.593 -2.139", "H -0.767 0.749 -1.617"], "intermediate 2": ["Si 0.780 -0.304 1.335", "F 1.864 -1.649 0.831", "O -1.401 1.392 -0.828", "F -2.371 0.581 3.063", "O -0.456 1.070 1.687", "O 1.308 -1.833 -1.786", "O -0.010 0.192 -2.530", "H -0.387 -1.114 0.911", "H 1.507 0.603 0.410", "H 1.246 -0.381 2.740", "H -1.096 1.324 0.120", "H -2.311 1.053 -0.836", "H -1.550 0.793 2.485", "H -0.060 1.903 1.988", "H 1.564 -1.852 -0.831", "H 0.636 0.835 -2.873", "H 0.799 -2.646 -1.936", "H 0.520 -0.638 -2.175", "H -0.582 0.670 -1.776"], "saddle 3": ["Si 0.322 -1.411 0.423", "F 1.463 -0.652 2.113", "O 1.225 1.688 2.116", "F 0.450 -2.328 -3.197", "O -0.606 2.416 0.444", "O -0.588 -1.856 -1.014", "O -1.499 0.792 -1.587", "H -0.782 -0.860 1.232", "H 0.871 -2.706 0.869", "H 1.230 -0.496 -0.288", "H 1.364 0.533 2.123", "H 2.054 2.107 1.828", "H -1.266 -0.157 -1.510", "H 0.504 1.958 1.443", "H -0.910 1.800 -0.270", "H -1.347 -2.450 -0.891", "H 0.036 -2.145 -2.314", "H -1.107 1.075 -2.428", "H -1.412 2.692 0.907"], "intermediate 3": ["Si -1.970 -0.298 -0.169", "F -2.000 0.515 -1.768", "O 0.424 1.008 -2.775", "F -1.933 -1.114 1.444", "O 0.335 -0.855 2.742", "O 1.980 -0.216 -0.973", "O 1.656 0.729 1.307", "H -1.390 0.923 0.446", "H -3.441 -0.478 -0.220", "H -1.074 -1.350 -0.712", "H 0.567 1.967 -2.793", "H -0.533 -1.020 2.290", "H 1.700 -1.146 -0.987", "H 1.405 0.246 -1.649", "H 0.768 -1.721 2.809", "H 1.771 0.323 0.327", "H -0.501 0.889 -2.451", "H 1.126 1.543 1.230", "H 1.109 0.055 1.903"]}, "run_times": ["search by a learned potential (OrbMol-v2) plus a model of solvation, 3 runs (14 to 19 atoms): 142 to 1,389 s each on 16 vCPUs (AMD EPYC, Intel Xeon).", "convergence of saddles, with the descents to their ends, by B3LYP-D4 in C-PCM water, in PySCF, 8 runs (19 atoms): 57 to 418 s each on 4 vCPUs (AMD EPYC, Intel Xeon).", "relaxation of the lowest candidates by B3LYP-D4 in C-PCM water, in PySCF, 12 runs (2 to 19 atoms): 12 to 735 s each on 4 vCPUs (AMD EPYC, Intel Xeon).", "vibrations by B3LYP-D4 in C-PCM water, in PySCF, 10 runs (19 atoms): 171 to 291 s each on 16 vCPUs (AMD EPYC, Intel Xeon).", "def2-TZVPD single points in PySCF, in four functionals in SMD water, and in ωB97M-V also in C-PCM and a vacuum, 16 runs (2 to 19 atoms): 11 to 415 s each on 4 vCPUs (AMD EPYC).", "search by a learned potential (OrbMol-v2) plus a model of solvation, 4 runs (2 to 6 atoms): 10 to 18 s each on 4 vCPUs (AMD EPYC).", "vibrations by B3LYP-D4 in C-PCM water, in PySCF, 6 runs (2 to 14 atoms): 7 to 233 s each on 4 vCPUs (AMD EPYC)."]}